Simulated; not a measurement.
{"formula": "C13H10O3S4", "space_group": "P-1", "property": "electric field gradients and quadrupole couplings", "method": {"name": "r²SCAN+rVV10", "program": "dft", "known_error": "In our tests on 74 crystals, 83 quadrupole couplings of various elements lay typically 10% from the measured ones, and within 25% four times in five, though small ones can be far off."}, "notes": ["The gradients are for atoms at rest. Vzz is the tensor's principal value of largest size. A coupling is the size of eQVzz/h, for the isotope's tabulated quadrupole moment Q (Stone, IAEA, INDC(NDS)-0833, 2021). A site's number counts its element's sites in the structure's order.", "Our tests had no ²H. Where water or a CH₃, NH₃ or NH₄ group turns, a measured coupling is an average, and can be far smaller."], "caution": "Some of these results are doubtful; see the notes after them.", "values": {"sites": {"C1": {"Vzz_1e21_V_per_m2": 2.57, "asymmetry": 0.23}, "C2": {"Vzz_1e21_V_per_m2": 0.91, "asymmetry": 0.16}, "C3": {"Vzz_1e21_V_per_m2": -3.33, "asymmetry": 0.6}, "C4": {"Vzz_1e21_V_per_m2": 3.85, "asymmetry": 0.1}, "C5": {"Vzz_1e21_V_per_m2": -1.65, "asymmetry": 0.81}, "C6": {"Vzz_1e21_V_per_m2": 5.69, "asymmetry": 0.1}, "C7": {"Vzz_1e21_V_per_m2": 3.42, "asymmetry": 0.23}, "C8": {"Vzz_1e21_V_per_m2": -2.6, "asymmetry": 0.57}, "C9": {"Vzz_1e21_V_per_m2": 2.68, "asymmetry": 0.35}, "C10": {"Vzz_1e21_V_per_m2": 0.69, "asymmetry": 0.28}, "C11": {"Vzz_1e21_V_per_m2": 2.49, "asymmetry": 0.19}, "C12": {"Vzz_1e21_V_per_m2": -2.1, "asymmetry": 0.42}, "C13": {"Vzz_1e21_V_per_m2": -2.34, "asymmetry": 0.25}, "H1": {"Vzz_1e21_V_per_m2": 2.79, "asymmetry": 0.04, "isotope": "2H", "quadrupole_coupling_size_MHz": 0.193, "highest_NQR_line_MHz": 0.147}, "H2": {"Vzz_1e21_V_per_m2": 2.78, "asymmetry": 0.03, "isotope": "2H", "quadrupole_coupling_size_MHz": 0.192, "highest_NQR_line_MHz": 0.146}, "H3": {"Vzz_1e21_V_per_m2": 2.79, "asymmetry": 0.05, "isotope": "2H", "quadrupole_coupling_size_MHz": 0.193, "highest_NQR_line_MHz": 0.147}, "H4": {"Vzz_1e21_V_per_m2": 2.65, "asymmetry": 0.09, "isotope": "2H", "quadrupole_coupling_size_MHz": 0.183, "highest_NQR_line_MHz": 0.141}, "H5": {"Vzz_1e21_V_per_m2": 2.8, "asymmetry": 0.03, "isotope": "2H", "quadrupole_coupling_size_MHz": 0.193, "highest_NQR_line_MHz": 0.146}, "H6": {"Vzz_1e21_V_per_m2": 2.78, "asymmetry": 0.03, "isotope": "2H", "quadrupole_coupling_size_MHz": 0.192, "highest_NQR_line_MHz": 0.146}, "H7": {"Vzz_1e21_V_per_m2": 2.8, "asymmetry": 0.03, "isotope": "2H", "quadrupole_coupling_size_MHz": 0.193, "highest_NQR_line_MHz": 0.146}, "H8": {"Vzz_1e21_V_per_m2": 2.73, "asymmetry": 0.03, "isotope": "2H", "quadrupole_coupling_size_MHz": 0.189, "highest_NQR_line_MHz": 0.143}, "H9": {"Vzz_1e21_V_per_m2": 2.89, "asymmetry": 0.08, "isotope": "2H", "quadrupole_coupling_size_MHz": 0.2, "highest_NQR_line_MHz": 0.154}, "H10": {"Vzz_1e21_V_per_m2": 2.87, "asymmetry": 0.07, "isotope": "2H", "quadrupole_coupling_size_MHz": 0.198, "highest_NQR_line_MHz": 0.152}, "O1": {"Vzz_1e21_V_per_m2": 14.6, "asymmetry": 0.4, "Vzz_axis": "at 29° to its shortest bond (to C)", "isotope": "17O", "quadrupole_coupling_size_MHz": 9.03, "highest_NQR_line_MHz": 2.63}, "O2": {"Vzz_1e21_V_per_m2": -14.8, "asymmetry": 0.05, "Vzz_axis": "at 90° to its shortest bond (to C)", "isotope": "17O", "quadrupole_coupling_size_MHz": 9.19, "highest_NQR_line_MHz": 2.76}, "O3": {"Vzz_1e21_V_per_m2": -14.7, "asymmetry": 0.03, "Vzz_axis": "at 90° to its shortest bond (to C)", "isotope": "17O", "quadrupole_coupling_size_MHz": 9.1, "highest_NQR_line_MHz": 2.73}, "S1": {"Vzz_1e21_V_per_m2": -23.2, "asymmetry": 0.82, "isotope": "33S", "quadrupole_coupling_size_MHz": 38.9, "highest_NQR_line_MHz": 21.5}, "S2": {"Vzz_1e21_V_per_m2": 18.4, "asymmetry": 0.75, "isotope": "33S", "quadrupole_coupling_size_MHz": 30.8, "highest_NQR_line_MHz": 16.8}, "S3": {"Vzz_1e21_V_per_m2": -21.1, "asymmetry": 0.93, "isotope": "33S", "quadrupole_coupling_size_MHz": 35.4, "highest_NQR_line_MHz": 20.1}, "S4": {"Vzz_1e21_V_per_m2": -20.7, "asymmetry": 0.97, "isotope": "33S", "quadrupole_coupling_size_MHz": 34.7, "highest_NQR_line_MHz": 19.9}}}, "structure": {"cell": {"a": 6.817, "b": 9.979, "c": 11.282, "alpha": 94.26, "beta": 107.72, "gamma": 104.04}, "sites": [["C", "2i", 0.0096, 0.1735, 0.2588], ["C", "2i", 0.0473, 0.3388, 0.8841], ["C", "2i", 0.0566, 0.8265, 0.8717], ["C", "2i", 0.0694, 0.9806, 0.7595], ["C", "2i", 0.1053, 0.2762, 0.3668], ["C", "2i", 0.1177, 0.7555, 0.0733], ["C", "2i", 0.1475, 0.9809, 0.9021], ["C", "2i", 0.1542, 0.2437, 0.4856], ["C", "2i", 0.2708, 0.5114, 0.5202], ["C", "2i", 0.3387, 0.7343, 0.1198], ["C", "2i", 0.3413, 0.648, 0.5733], ["C", "2i", 0.4124, 0.9156, 0.6096], ["C", "2i", 0.4739, 0.8816, 0.7249], ["H", "2i", -0.0033, 0.6861, 0.218], ["H", "2i", 0.0554, 0.4485, 0.9083], ["H", "2i", 0.1194, 0.1375, 0.5053], ["H", "2i", 0.1243, 0.8649, 0.0966], ["H", "2i", 0.2044, 0.3222, 0.9266], ["H", "2i", 0.3317, 0.6247, 0.0958], ["H", "2i", 0.4039, 0.7621, 0.2224], ["H", "2i", 0.4483, 0.7991, 0.0798], ["H", "2i", 0.4132, 1.0203, 0.5903], ["H", "2i", 0.4631, 0.0466, 0.1871], ["O", "2i", 0.038, 0.7223, 0.9332], ["O", "2i", 0.0719, 0.068, 0.6902], ["O", "2i", 0.2451, 0.0677, 0.9967], ["S", "2i", 0.1682, 0.4563, 0.3563], ["S", "2i", 0.2725, 0.3756, 0.6099], ["S", "2i", 0.3221, 0.782, 0.4816], ["S", "2i", 0.4557, 0.7068, 0.7366]], "relaxed_in": "r²SCAN+rVV10", "starting_structure": "a measured one from the Crystallography Open Database"}, "ground_state": {"method": "r²SCAN+rVV10", "program": "dft", "energy_above_hull_meV_per_atom": 300, "magnetic_order": "none"}, "notes_on_the_results": {"notes": ["By Löwdin's projections, O1's p orbital along the axis of Vzz holds 1.29 electrons, and the two across it 1.69 each on average; O2's p orbital along the axis of Vzz holds 1.81 electrons, and the two across it 1.47 each on average; O3's p orbital along the axis of Vzz holds 1.81 electrons, and the two across it 1.47 each on average. These counts move charge from anions to cations, so they compare only between sites with like neighbours, and to about 0.03 electron. In our tests such counts followed large changes of a gradient, but not always those of about 10%.", "Where the asymmetry is near 1, Vzz's sign and axis say little.", "The remaining notes are on the crystal's structure and ground state.", "Its volume ends 6% smaller than in the measured structure from which it began. The calculation leaves out thermal and zero-point expansion.", "In our tests on crystals of molecules, so narrow a gap in r²SCAN+rVV10 was typically 25 to 40% narrower than HSE06's, which may itself be too narrow."]}, "run_times": {"this_property": ["r²SCAN+rVV10 single point with electric field gradients (60 atoms, 72 k-points): 34 s on 16 vCPUs (Intel Xeon).", "r²SCAN+rVV10 single point (60 atoms, 72 k-points): 41 s on 16 vCPUs (AMD EPYC).", "Together these used 20 vCPU-minutes."]}}